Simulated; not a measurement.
{"material": "amorphous SiO₂/largely crystalline HfO₂ with an oxide layer of 75% Al and 25% Te", "family": "dipole layers between amorphous silica and largely crystalline hafnia", "design": {"dopant": "Al", "codopant": "Te", "share": 25}, "added_cations_1e14_per_cm2": {"Al": 5.44, "Te": 1.81}, "method": "Learned potentials made this structure. NEP89 quenched the two films, and PET-MAD relaxed them, and then, with every mass set to 25 u, melted the middle of the stack at 5000 K, held it at 3200 K for 4.5 ps, cooled it to 1400 K in 9 ps and then to 100 K, and relaxed it. r²SCAN at 500 eV (PAW, Γ point, dipole correction) then relaxed it for up to 12 steps, towards 0.12 eV/Å. Atoms tagged 0 stayed where the potentials put them, and those tagged 2 moved as one body. The undoped stacks' and crystalline oxides' values were calculated beforehand in the DFT code, with the same PAW files. A threshold shift is the vacuum step of a blank, which is the same stack with a layer of HfO₂, less this stack's.", "check_against_measurements": "This method missed its check: for six elements, differences between mean shifts were 0.32 V off, where 0.25 was allowed and predicting no change gives 0.44. That supports a large change's direction, and not its size. The other quantities are unchecked. Measured with Al alone, in other stacks: +40 mV for each 10¹⁴/cm² (Suarez-Segovia et al., IEEE Electron Device Letters), and +0.12 V for 0.56 nm of its oxide (Zheng et al., IEEE Transactions on Electron Devices, 2022). No measured shift was compared for Te.", "limits": "There is no silicon channel, gate metal or fixed charge, and the layer was put at the interface by hand. The potentials have no explicit long-range electrostatics. PET-MAD's energies favour large dipoles more than r²SCAN's do, so it probably exaggerates differences between layers. The slab's free faces can set its gap. The melt's height is fixed by an assumed volume for each oxide, which the added thickness mostly repeats.", "note": "This is one small glass. Its step scatters from glass to glass by 0.6 to 1.2 V, depending on the layer, so only the mean of many is a prediction. A state's shares are as the DFT code divides it among the atoms, and another division would give other shares.", "zero_of_the_shifts": "The blank only adds HfO₂ to HfO₂, which should shift nothing, yet its vacuum step lies 0.26 ± 0.05 V from that of the stack with no layer, for an unknown cause. So the zero of these shifts is unsure by about that much, and those from the blank were mostly more negative than the measured ones. This layer's mean shift is negative from the blank and positive from the stack with no layer, so the calculation doesn't show which way it moves a threshold.", "threshold_shift_of_all_cells_V": {"mean": -0.056, "standard_error": 0.079, "cells": 127, "mean_from_the_stack_with_no_layer": 0.21}, "r2SCAN": {"vacuum_step_hafnia_less_silica_eV": -2.157, "slab_gap_eV": 3.242, "highest_filled_state_shares": {"O": 0.95, "Si": 0.02, "Hf": 0.0, "Al": 0.04, "Te": 0.0}, "lowest_empty_state_shares": {"O": 0.4, "Si": 0.01, "Hf": 0.43, "Al": 0.01, "Te": 0.16}, "threshold_shift_V": 0.881, "largest_force_left_eV_per_angstrom": 0.1, "dopants": {"Al": {"effective_coordination_number": 4.28, "oxygen_bond_angstrom": 1.803, "share_of_its_oxygens_on_Si": 0.52, "share_of_its_oxygens_on_Hf": 0.43}, "Te": {"effective_coordination_number": 3.1, "oxygen_bond_angstrom": 1.921, "share_of_its_oxygens_on_Si": 0.17, "share_of_its_oxygens_on_Hf": 0.67}}, "Si_O_Si_bridges": 41, "oxygens_on_one_Si": 15, "O_O_bonds": 0}, "structure_from_the_learned_potentials": {"cell_angstrom": [10.5, 10.5, 29.0], "elements": "O O O O O O Si O Si Si Si O O O O O Si Si Si O O O O O O Si Si Si O O O Si O O O O Si O O O O Si O O O O Si Si O O Si Si O O Si O O O O O Si Si Si Si O O O Si O O O Si O O Hf O O Hf Hf Hf O O O Hf O O O O Hf O O O Hf O O Hf O O O O Hf O Hf O O Hf O O O O O O Hf Hf Hf O Hf Hf O O O Hf Hf O Hf O O O Hf O Hf O O O O O O O O Hf Hf O O Hf O Al O O O O Te O O O O Al Al O Al O Te O O Al Al", "tags": "010001100100101110101101100111011110100001101111011100001100000110101010222211121121122122122121222111221222211122111111122211121211212121222211111111111111111111111", "positions_angstrom": [[2.609, 7.785, 8.349], [5.858, 6.332, 12.005], [5.663, 5.964, 8.566], [4.306, 8.141, 6.401], [8.296, 1.01, 6.238], [7.872, 10.354, 12.475], [0.404, 0.823, 15.219], [8.242, 5.737, 7.561], [5.286, 4.387, 8.5], [8.657, 4.735, 13.723], [10.488, 8.053, 6.515], [6.395, 3.799, 7.491], [2.435, 3.758, 10.051], [2.153, 3.563, 5.781], [5.108, 3.771, 9.985], [1.362, 9.699, 9.331], [1.794, 7.896, 12.201], [8.825, 5.439, 6.075], [1.304, 8.111, 9.183], [3.838, 4.085, 7.838], [4.067, 1.491, 9.495], [3.418, 7.74, 12.752], [0.274, 1.742, 6.071], [8.224, 1.958, 10.949], [9.787, 10.396, 15.967], [6.728, 1.001, 6.568], [0.624, 3.317, 6.315], [4.643, 1.924, 13.179], [7.722, 6.993, 9.838], [10.326, 0.264, 11.04], [6.477, 1.127, 8.196], [5.346, 0.523, 9.196], [9.688, 5.176, 14.905], [6.124, 0.288, 10.591], [7.799, 4.524, 10.874], [6.797, 8.0, 7.585], [1.019, 3.284, 9.386], [1.538, 8.068, 5.997], [9.853, 0.628, 8.265], [2.889, 5.972, 6.326], [6.051, 10.086, 6.144], [0.501, 10.109, 12.35], [1.308, 1.71, 9.427], [4.785, 4.361, 5.421], [5.884, 8.933, 13.534], [7.399, 4.111, 14.487], [3.801, 2.867, 10.359], [0.377, 0.43, 9.505], [9.567, 6.902, 5.777], [10.269, 3.628, 10.351], [7.11, 1.017, 11.646], [7.298, 9.61, 13.813], [9.976, 4.324, 5.745], [4.895, 9.647, 8.466], [7.15, 6.618, 8.378], [6.222, 2.207, 5.584], [3.747, 2.522, 11.94], [1.456, 7.417, 10.659], [7.487, 4.775, 5.312], [0.604, 3.731, 7.87], [3.409, 4.463, 6.304], [5.507, 8.925, 7.147], [6.265, 3.812, 5.87], [8.876, 3.424, 11.175], [8.48, 8.551, 14.251], [0.049, 7.833, 8.167], [8.618, 6.187, 12.894], [2.859, 7.511, 6.766], [9.325, 3.605, 12.765], [9.984, 9.557, 6.166], [1.69, 4.348, 15.09], [9.77, 0.587, 6.659], [8.749, 3.637, 21.674], [1.756, 8.888, 21.681], [6.999, 10.301, 22.159], [3.499, 1.242, 23.688], [10.494, 4.645, 20.02], [5.713, 4.284, 15.518], [5.966, 1.079, 18.211], [5.251, 2.389, 23.262], [5.101, 9.655, 17.844], [7.981, 0.375, 17.904], [3.504, 8.933, 23.639], [3.332, 9.898, 16.715], [1.919, 8.78, 17.557], [1.752, 6.166, 21.871], [7.002, 6.492, 23.683], [5.322, 6.784, 18.776], [7.001, 5.051, 22.158], [1.752, 3.638, 21.677], [9.717, 8.451, 17.903], [5.254, 3.635, 21.675], [3.5, 10.301, 22.163], [7.535, 7.936, 16.583], [8.751, 8.886, 21.677], [1.681, 5.181, 19.124], [0.002, 6.492, 23.686], [5.25, 0.914, 21.874], [7.001, 1.243, 23.684], [6.462, 4.94, 17.317], [8.658, 9.51, 19.322], [3.349, 5.071, 12.764], [8.75, 2.389, 23.259], [3.502, 3.684, 23.633], [7.444, 7.934, 19.499], [1.753, 7.637, 23.263], [1.751, 0.916, 21.873], [0.0, 1.244, 23.686], [3.503, 6.49, 23.684], [3.512, 9.612, 19.945], [1.836, 0.653, 15.924], [3.486, 4.939, 19.907], [0.001, 10.303, 22.162], [3.501, 5.051, 22.157], [8.739, 4.003, 19.359], [10.207, 2.303, 15.497], [5.285, 4.567, 19.021], [5.402, 8.617, 19.572], [6.743, 10.296, 19.964], [3.611, 8.904, 15.184], [9.068, 5.432, 17.918], [5.252, 7.638, 23.259], [1.751, 2.389, 23.261], [0.0, 8.934, 23.637], [8.303, 1.479, 16.243], [3.907, 1.355, 17.466], [6.494, 2.19, 16.631], [8.751, 0.913, 21.871], [1.654, 8.985, 19.624], [5.249, 8.886, 21.675], [10.402, 4.264, 16.532], [7.121, 5.051, 19.919], [5.252, 6.163, 21.869], [1.072, 5.851, 17.256], [6.999, 8.934, 23.634], [4.558, 2.897, 14.508], [7.001, 3.685, 23.636], [9.136, 2.936, 17.707], [10.498, 3.685, 23.633], [0.001, 5.053, 22.159], [8.752, 7.638, 23.262], [8.752, 6.165, 21.872], [0.009, 10.103, 19.999], [7.386, 6.631, 17.938], [6.192, 1.89, 12.671], [9.81, 7.364, 13.793], [0.384, 0.583, 13.624], [1.34, 7.106, 19.438], [5.036, 5.866, 14.731], [10.417, 7.734, 15.513], [1.631, 4.651, 13.211], [1.068, 6.575, 13.176], [7.362, 0.215, 15.014], [4.055, 0.499, 13.548], [5.95, 2.701, 19.26], [0.621, 7.564, 17.136], [4.584, 6.324, 13.094], [0.031, 8.544, 12.616], [7.386, 6.149, 11.318], [1.544, 3.426, 17.782], [2.939, 2.788, 16.499], [2.044, 9.583, 12.171], [4.165, 4.077, 17.193], [8.992, 8.746, 16.023], [4.173, 9.267, 13.571]]}, "structure_after_r2SCAN": {"cell_angstrom": [10.5, 10.5, 29.0], "elements": "O O O O O O Si O Si Si Si O O O O O Si Si Si O O O O O O Si Si Si O O O Si O O O O Si O O O O Si O O O O Si Si O O Si Si O O Si O O O O O Si Si Si Si O O O Si O O O Si O O Hf O O Hf Hf Hf O O O Hf O O O O Hf O O O Hf O O Hf O O O O Hf O Hf O O Hf O O O O O O Hf Hf Hf O Hf Hf O O O Hf Hf O Hf O O O Hf O Hf O O O O O O O O Hf Hf O O Hf O Al O O O O Te O O O O Al Al O Al O Te O O Al Al", "tags": "010001100100101110101101100111011110100001101111011100001100000110101010222211121121122122122121222111221222211122111111122211121211212121222211111111111111111111111", "positions_angstrom": [[2.609, 7.785, 8.349], [5.645, 6.291, 11.826], [5.663, 5.964, 8.566], [4.306, 8.141, 6.401], [8.296, 1.01, 6.238], [7.662, 10.374, 12.396], [0.044, 0.948, 15.118], [8.242, 5.737, 7.561], [5.286, 4.387, 8.5], [8.392, 4.791, 13.62], [10.488, 8.053, 6.515], [6.395, 3.799, 7.491], [2.365, 3.818, 9.986], [2.153, 3.563, 5.781], [5.065, 3.746, 9.969], [1.382, 9.731, 9.32], [1.592, 7.894, 12.196], [8.825, 5.439, 6.075], [1.297, 8.14, 9.164], [3.838, 4.085, 7.838], [3.964, 1.539, 9.306], [3.214, 7.743, 12.688], [0.274, 1.742, 6.071], [8.105, 1.987, 10.899], [9.419, 10.539, 15.867], [6.728, 1.001, 6.568], [0.624, 3.317, 6.315], [4.482, 1.978, 13.079], [7.703, 7.047, 9.823], [10.162, 0.164, 10.976], [6.477, 1.127, 8.196], [5.266, 0.57, 9.129], [9.425, 5.403, 14.738], [5.924, 0.394, 10.583], [7.656, 4.55, 10.722], [6.797, 8.0, 7.585], [0.937, 3.303, 9.398], [1.538, 8.068, 5.997], [9.853, 0.628, 8.265], [2.889, 5.972, 6.326], [6.051, 10.086, 6.144], [0.274, 10.081, 12.339], [1.214, 1.735, 9.575], [4.785, 4.361, 5.421], [5.61, 8.923, 13.386], [7.247, 4.08, 14.515], [3.71, 2.878, 10.24], [0.338, 0.414, 9.515], [9.567, 6.902, 5.777], [10.164, 3.681, 10.326], [6.956, 1.091, 11.6], [7.019, 9.603, 13.684], [9.976, 4.324, 5.745], [4.895, 9.647, 8.466], [7.15, 6.618, 8.378], [6.222, 2.207, 5.584], [3.604, 2.47, 11.797], [1.329, 7.446, 10.639], [7.487, 4.775, 5.312], [0.604, 3.731, 7.87], [3.409, 4.463, 6.304], [5.507, 8.925, 7.147], [6.265, 3.812, 5.87], [8.733, 3.469, 11.08], [8.206, 8.561, 14.141], [0.049, 7.833, 8.167], [8.321, 6.216, 12.772], [2.859, 7.511, 6.766], [9.103, 3.67, 12.692], [9.984, 9.557, 6.166], [1.377, 4.425, 14.968], [9.77, 0.587, 6.659], [8.216, 3.872, 21.408], [1.223, 9.123, 21.415], [6.467, 10.536, 21.894], [2.967, 1.477, 23.422], [9.902, 4.804, 19.781], [5.438, 4.335, 15.384], [5.591, 1.324, 18.086], [4.718, 2.624, 22.996], [4.749, 9.85, 17.636], [7.542, 0.564, 17.705], [2.972, 9.168, 23.373], [2.972, 10.047, 16.551], [1.569, 8.907, 17.352], [1.22, 6.401, 21.606], [6.469, 6.727, 23.418], [4.819, 6.949, 18.564], [6.468, 5.286, 21.892], [1.219, 3.873, 21.411], [9.364, 8.617, 17.809], [4.722, 3.87, 21.409], [2.968, 10.536, 21.897], [7.198, 8.153, 16.459], [8.218, 9.121, 21.412], [1.149, 5.283, 19.004], [-0.53, 6.727, 23.42], [4.717, 1.149, 21.608], [6.469, 1.478, 23.418], [6.061, 5.116, 17.176], [8.18, 9.705, 19.096], [3.148, 5.091, 12.682], [8.218, 2.624, 22.993], [2.97, 3.919, 23.367], [6.926, 8.16, 19.281], [1.221, 7.872, 22.998], [1.219, 1.151, 21.607], [-0.532, 1.479, 23.42], [2.97, 6.725, 23.418], [2.984, 9.814, 19.676], [1.471, 0.811, 15.843], [3.004, 5.135, 19.703], [-0.531, 10.538, 21.896], [2.969, 5.286, 21.892], [8.086, 4.096, 19.107], [9.838, 2.426, 15.316], [4.847, 4.835, 18.856], [4.909, 8.802, 19.326], [6.249, 10.524, 19.753], [3.271, 9.006, 15.061], [8.602, 5.562, 17.673], [4.719, 7.873, 22.994], [1.219, 2.624, 22.996], [-0.532, 9.169, 23.371], [7.887, 1.612, 15.999], [3.498, 1.548, 17.494], [6.059, 2.304, 16.419], [8.218, 1.148, 21.605], [1.119, 9.189, 19.356], [4.717, 9.121, 21.409], [9.983, 4.369, 16.383], [6.66, 5.408, 19.715], [4.719, 6.398, 21.603], [0.664, 5.897, 17.115], [6.466, 9.17, 23.368], [4.312, 3.023, 14.325], [6.469, 3.92, 23.37], [8.695, 3.076, 17.472], [9.966, 3.92, 23.367], [-0.532, 5.288, 21.893], [8.219, 7.873, 22.997], [8.22, 6.4, 21.606], [-0.491, 10.352, 19.769], [6.986, 6.808, 17.763], [6.063, 1.981, 12.636], [9.551, 7.322, 13.782], [0.079, 0.623, 13.543], [0.822, 7.278, 19.138], [4.889, 5.943, 14.566], [10.121, 7.838, 15.47], [1.434, 4.669, 13.093], [0.871, 6.561, 13.126], [7.022, 0.238, 14.866], [3.914, 0.561, 13.515], [6.032, 3.027, 19.04], [0.272, 7.629, 17.11], [4.396, 6.36, 12.936], [-0.17, 8.518, 12.618], [7.209, 6.163, 11.219], [1.151, 3.514, 17.644], [2.576, 2.928, 16.426], [1.843, 9.595, 12.244], [3.82, 4.206, 17.076], [8.697, 8.866, 15.891], [3.904, 9.322, 13.459]]}, "run_times": ["melt and quench of 2 cells with the learned potential PET-MAD, 64 runs (165 atoms): 1,908 to 4,987 s each on 4 vCPUs (AMD EPYC, Intel Xeon).", "r²SCAN relaxation, 128 runs (165 atoms): 108 to 736 s each on 16 vCPUs (AMD EPYC, Intel Xeon).", "HSE06 single point, 4 runs (165 atoms): 373 to 729 s each on 16 vCPUs (AMD EPYC, Intel Xeon)."]}